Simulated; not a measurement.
{"formula": "BaLa2Ti3O10", "space_group": "Cmcm", "property": "elastic stiffness", "method": {"name": "r²SCAN, from the stresses under strains of about 1% with the atoms relaxed, at 0 K", "program": "dft", "known_error": "In our tests of r²SCAN on semiconductors and insulators without moments, the bulk modulus was typically 6% from the measured one (167 crystals), and the shear modulus 4%, mostly too high (57)."}, "notes": ["The constants are the independent ones, in Voigt's notation, with x along a and y in the plane of a and b.", "The first three moduli are a polycrystal's, as Hill's means of Reuss's and Voigt's bounds, and they give the sound speeds and the Debye temperature. The hydrostatic bulk modulus is a single crystal's, in the limit of zero pressure. The minimum conductivity is Cahill's estimate of what vibrations alone would carry in the same solid fully disordered, at high temperature, and isn't the crystal's.", "An elastically stable crystal can still have unstable vibrations.", "The remaining notes are on the crystal's structure and ground state.", "The gap in r²SCAN is typically 20 to 30% too narrow, by our tests."], "structure": {"cell": {"a": 3.914, "b": 28.37, "c": 7.679}, "sites": [["Ba", "4c", 0, 0.2589, 0.25], ["La", "4c", 0, 0.4266, 0.25], ["La", "4c", 0, 0.579, 0.25], ["Ti", "4a", 0, 0, 0], ["Ti", "8f", 0, 0.1473, 0.5039], ["O", "4b", 0, 0.5, 0], ["O", "4c", 0, 0.1456, 0.25], ["O", "4c", 0, 0.875, 0.25], ["O", "4c", 0, 0.9865, 0.25], ["O", "8f", 0, 0.0669, 0.0424], ["O", "8f", 0, 0.2081, 0.5433], ["O", "8f", 0, 0.367, 0.0064]], "relaxed_in": "r²SCAN", "starting_structure": "a calculated one from the Materials Project"}, "values": {"bulk_modulus_GPa": 139, "shear_modulus_GPa": 69.7, "young_modulus_GPa": 179, "poisson_ratio": 0.28, "elastically_stable": true, "elastic_constants_GPa": {"C11": 277, "C12": 102, "C13": 93.7, "C22": 149, "C23": 96.7, "C33": 300, "C44": 78.7, "C55": 96.8, "C66": 50.5}, "density_g_per_cm3": 5.6, "hydrostatic_bulk_modulus_GPa": 132, "bulk_modulus_bounds_GPa": [132, 146], "shear_modulus_bounds_GPa": [65.2, 74.1], "universal_anisotropy_index": 0.79, "bulk_over_shear_modulus": 1.99, "young_moduli_along_x_y_z_GPa": [204, 97.3, 234], "linear_compressibilities_along_x_y_z_per_TPa": [1.36, 4.92, 1.32], "longitudinal_sound_speed_km_per_s": 6.43, "transverse_sound_speed_km_per_s": 3.53, "mean_sound_speed_km_per_s": 3.93, "debye_temperature_K": 494, "minimum_lattice_thermal_conductivity_W_per_m_K": 1.3}, "ground_state": {"method": "r²SCAN", "program": "dft", "energy_above_hull_meV_per_atom": 0, "magnetic_order": "none"}, "notes_on_the_results": {"notes": ["The remaining notes are on the crystal's structure and ground state.", "The crystal's relaxation began in space group Cmc2_1 with 32 atoms in the primitive cell, and ended within 0.03 Å of the higher symmetry of space group Cmcm."]}, "run_times": {"this_property": ["r²SCAN relaxation in a fixed cell for the elastic constants, 7 runs (32 atoms, 60 k-points): from 19 s (1 step) to 81 s (6 steps) on 16 vCPUs (AMD EPYC), summing to 7.2 min."]}}